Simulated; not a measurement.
{"formula": "BiIrS", "space_group": "P2_13", "property": "point defect", "of": {"defect": "As on S's site"}, "method": {"name": "HSE06 supercell at one k-point, with the atoms held where r²SCAN left them after a search in PBEsol, and corrected for its size", "program": "VASP 6.6.1, with our DFT code for the band gap and the permittivities, our DFT code for the step to the valence-band top, and pydefect 0.10.1 for the correction", "known_error": "Only two deep acceptors' levels were checked, which were 0.06 and 0.13 eV deeper than measured. Any check of this hybrid's levels against measurement, here or in the notes, used r²SCAN's step from the supercell's highest filled level to the valence-band top. None was repeated with the hybrid's own step, which is used here. That step is calculated in our DFT code, and is taken to be the same in VASP."}, "notes": ["Charges from +1 to −1 were calculated, in a supercell of 48 atoms whose images lie 10.7 Å apart. There, at one mean-value k-point, away from Γ, VASP relaxed six defect structures with PBEsol, and then, with r²SCAN, the best at each charge that the defect held. A relaxation stops, often at its first step in the second functional, once it is predicted to gain under 4 meV more in the first or 8 meV in the second, and that gain is counted. One that runs out of steps may have up to 50 meV left. The size correction (after Kumagai and Oba) uses a static permittivity of 26.", "This method has missed carriers that trap themselves on low-spin Co in its oxides, so it may miss one on Ir here, and a level near a band edge may in truth be deeper.", "Only the nearest neighbours are listed, so longer bonds may be left out.", "The remaining notes are on the crystal's structure and ground state.", "Without spin–orbit coupling, the gap in r²SCAN of a compound of Pb, Bi or Po can be far wider than the real one, as it is in PbTe and Bi₂Te₃.", "With spin–orbit coupling a gap in r²SCAN is usually too narrow, so it needn't be nearer the real one than the gap without."], "caution": "Some of these results are doubtful; see the notes after them.", "values": {"host_band_gap_eV": 1.4, "stable_charges": [0, -1], "transition_levels": [{"charges": "0/-1", "above_valence_band_eV": null, "below_conduction_band_eV": null}]}, "structure": {"cell": {"a": 6.185}, "sites": [["Bi", "4a", 0.3711, 0.3711, 0.3711], ["Ir", "4a", 0.0217, 0.0217, 0.0217], ["S", "4a", 0.6175, 0.6175, 0.6175]], "relaxed_in": "r²SCAN", "starting_structure": "a calculated one from the Materials Project"}, "ground_state": {"method": "r²SCAN", "program": "our DFT code", "energy_above_hull_meV_per_atom": 0, "magnetic_order": "none"}, "notes_on_the_results": {"notes": ["VASP then ran HSE06 on two of the defect's structures and on the perfect cell, with the atoms held. Those are the states that were stable in r²SCAN or might become so, and the hybrid hasn't tested any other charge. The valence-band top is the perfect cell's highest level, moved by HSE06's own step from its k-point to the true top, and the gap of 1.4 eV is HSE06's by our DFT code. These values leave out spin–orbit coupling, which narrows the ground state's gap by 0.18 eV. The step from the perfect cell's highest filled level to the valence-band top is 0.31 eV, by two HSE06 runs in our DFT code on r²SCAN's structures: the perfect supercell at its one k-point, and the crystal's own cell on a k-mesh. Having only one k-point shifts that level, usually downwards through the exact exchange, and counting the step from it cancels that error.", "A carrier is widely spread in the hybrid. In so small a cell its exchange with itself and the size correction then make its level too deep, so that isn't settled. In our tests such acceptors came out 0.15 to 0.35 eV deeper than measured.", "As the Fermi level rises through the gap, the defect's charge goes from 0 to −1. (0/−1) isn't settled, and came out 0.14 eV above the valence-band top and 1.27 eV below the conduction-band bottom. No positive state was found to be stable in the gap.", "Counting from the valence-band top, the study from r²SCAN's energies, in the same gap, has (0/−1) at 0.03 eV.", "At a charge of −1, it has 3 Ir at 2.50 Å and 1 Bi at 2.67 Å, where S had 3 Ir at 2.46 Å and 1 Bi at 2.64 Å. At a charge of 0, with one unpaired electron and 45% of the atoms' spin on two Bi, one As and three Ir, it has 3 Ir at 2.47 to 2.51 Å and 1 Bi at 2.71 Å, where S had 3 Ir at 2.46 Å and 1 Bi at 2.64 Å.", "At a charge of 0 a carrier has a wide orbital, which in so small a cell gains up to 0.14 eV too much by exchange with itself, so it may be bound that much less."]}, "run_times": {"this_property": ["Our DFT code, r²SCAN single point (12 atoms, 54 k-points): 10 s on 4 vCPUs (AMD EPYC).", "Our DFT code, HSE06 single point with band energies (12 atoms, 54 k-points, bands at 4 k-points): 89 s on 16 vCPUs (AMD EPYC).", "Our DFT code, r²SCAN single point with band energies (12 atoms, 5×5×5 k-mesh, bands at 4 k-points): 10 s on 4 vCPUs (AMD EPYC).", "Our DFT code, r²SCAN DFPT Γ-point phonons, permittivity and Born charges with their ground state (12 atoms, 5×5×5 k-mesh, further k-points of its own for the field's response): 46 s on 16 vCPUs (AMD EPYC).", "pydefect, finite-size charge corrections, 7 runs: 2 to 3 s each on 4 vCPUs, summing to 17 s.", "Our DFT code, HSE06 single point of the perfect supercell for the step to the valence-band top (48 atoms, 1 k-point): 77 s on 16 vCPUs (Intel Xeon).", "Our DFT code, HSE06 single point with band edges for the step to the valence-band top (12 atoms, 64 k-points): 84 s on 16 vCPUs (Intel Xeon).", "Its runs, timed or not, include those on the perfect crystal, and the semilocal search for the defect's structures."]}}